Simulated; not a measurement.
{"formula": "BaRuGe", "space_group": "P4/nmm", "property": "surface energy and work function", "of": {"face": "(0 0 1)", "termination": "Ba, with Ge at 1.26 Å beneath it as cut"}, "method": {"name": "r²SCAN+rVV10 on a slab", "program": "dft", "known_error": "In our r²SCAN tests, work functions were 0.2 eV too low on average and up to 0.7 (37 faces of 16 crystals), and five elements' mean surface energies within 21% of measurement; compounds' are untested."}, "notes": ["The surface stress is rough: in our test on one face of a metal, it went from 0.8 to 1.9 N/m with the mesh and the thickness.", "Layers, chains or molecules can stay where the learned potential left them, with forces under the limit, so the outer atoms' moves are unsure.", "The cut breaks only long contacts, 10.2 Ba–Ge (4.22 Å) per nm², for the two new faces together.", "The slab is bare and stoichiometric. A learned potential (PET-OMat) chose its cut and starting positions, from which r²SCAN+rVV10 relaxed it. A reconstruction may have been missed, and no other thickness was tried."], "caution": "Some of these results are doubtful; see the notes after them.", "structure": {"origin_choice": 2, "cell": {"a": 4.418, "c": 7.763}, "sites": [["Ba", "2c", 0.25, 0.25, 0.3092], ["Ru", "2a", 0.75, 0.25, 0], ["Ge", "2c", 0.25, 0.25, 0.8533]], "relaxed_in": "r²SCAN+rVV10", "starting_structure": "a calculated one from the Open Quantum Materials Database", "slab": {"atoms": 12, "thickness_A": 15.5, "surface_cell": {"a": 4.42, "b": 4.42, "gamma": 90.0}}}, "values": {"surface_energy_J_per_m2": 0.24, "work_function_eV": 2.32, "tensile_surface_stress_averaged_over_directions_N_per_m": 0.6, "outer_atoms_move_out_from_slab_middle_A": {"Ba": 0.07}}, "ground_state": {"method": "r²SCAN+rVV10", "program": "dft", "energy_above_hull_meV_per_atom": 12, "magnetic_order": "none"}, "notes_on_the_results": {"notes": ["Those differ slightly, which adds to the error of any difference between the runs, and can by itself fail a check."]}, "run_times": {"this_property": ["The learned potential PET-OMat, first guess at the structure, which DFT may not use (6 atoms): 10 s on 4 vCPUs (AMD EPYC).", "The learned potential PET-OMat, screening and relaxations of candidate slabs (at most 112 atoms, 12 faces): 1.8 min on 16 vCPUs (AMD EPYC).", "r²SCAN+rVV10 relaxation in a fixed cell (12 atoms, 81 k-points, cell with vacuum, 4 steps): 23 s on 16 vCPUs (Intel Xeon).", "r²SCAN+rVV10 single point (12 atoms, 169 k-points, cell with vacuum): 22 s on 16 vCPUs (Intel Xeon).", "r²SCAN+rVV10 single point (6 atoms, 1,521 k-points): 8 s on 16 vCPUs (Intel Xeon).", "Together these used 44 vCPU-minutes."]}}